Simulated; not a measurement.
{"formula": "Li6NiCo(CO3)2(PO4)2", "space_group": "Pm", "property": "magnetic ordering temperature, exchange couplings and magnons", "method": {"name": "r²SCAN+U (U = 2.4 eV on Ni and 2.3 eV on Co) fit to collinear orders' energies, with a classical Monte Carlo", "program": "The DFT code and UppASD 6.0.2", "known_error": "On oxides and fluorides with a U it was mostly too low, and came within a quarter of the measured ordering temperature for 7 of 9 in our first test but only 1 of 11 in a second, where it gave 0.1 to 2 times the measured one, and it was far too high for a ferromagnetic iodide."}, "notes": ["These values belong to the calculated collinear order, which may well not be the real one, and another order would have others.", "The couplings are from the energies of collinear orders, with the relaxed crystal held. 16 runs were made, in cells of up to 52 atoms. The k-meshes have 18 to 36 points.", "The model leaves out anisotropy, which can hold a collinear order against a small gain.", "The Curie–Weiss temperature is much rougher than an ordering temperature, and can have the wrong sign where couplings compete.", "A coupling's neighbours are the number of such pairs that an atom of its first site has, on average.", "With a U the couplings and magnons may still be too strong. Classical spins order too low, which can hide that in the temperature.", "The remaining notes are on the crystal's structure and ground state.", "In our tests on oxides, the gap in r²SCAN with a U missed measured ones by 0.5 eV on average, and was about as often too wide as too narrow.", "r²SCAN+U can choose the wrong magnetic order, or give one to a crystal that really has none."], "caution": "Some of these results are doubtful; see the notes after them.", "structure": {"cell": {"a": 4.912, "b": 6.348, "c": 8.355, "beta": 96}, "sites": [["Li", "1a", 0, 0, 0], ["Li", "1b", 0.4093, 0.5, 0.2077], ["Li", "2c", 0.4712, 0.2362, 0.8306], ["Li", "2c", 0.9408, 0.2658, 0.3776], ["Ni", "1a", 0.4152, 0, 0.4348], ["Co", "1b", 0.9912, 0.5, 0.7719], ["C", "1a", 0.5272, 0, 0.1457], ["C", "1b", 0.8804, 0.5, 0.0645], ["P", "1a", 0.9387, 0, 0.6914], ["P", "1b", 0.4759, 0.5, 0.5138], ["O", "1a", 0.0459, 0, 0.5268], ["O", "1a", 0.2761, 0, 0.1746], ["O", "1a", 0.5972, 0, 0.0019], ["O", "1a", 0.6215, 0, 0.667], ["O", "1a", 0.7108, 0, 0.2689], ["O", "1b", 0.1309, 0.5, 0.0356], ["O", "1b", 0.372, 0.5, 0.6793], ["O", "1b", 0.6955, 0.5, 0.9418], ["O", "1b", 0.7932, 0.5, 0.536], ["O", "1b", 0.8108, 0.5, 0.2082], ["O", "2c", 0.0431, 0.1875, 0.7988], ["O", "2c", 0.3692, 0.3117, 0.4081]], "relaxed_in": "r²SCAN+U (U = 2.4 eV on Ni and 2.3 eV on Co)", "starting_structure": "a calculated one from the Materials Project"}, "values": {"neel_temperature_K": null, "mean_field_temperature_K": null, "curie_weiss_temperature_K": -15, "model_keeps_the_order": false, "magnon_bandwidth_meV": null, "mean_spins_with_what_they_induce_μB": {"Ni": 2.0, "Co": 3.0}, "chief_couplings": [{"pair": "Ni–Co", "distance_Å": 4.86, "neighbours": 2, "spins": "half opposed", "J_meV": -0.03}, {"pair": "Ni–Co", "distance_Å": 4.93, "neighbours": 2, "spins": "half opposed", "J_meV": -0.21}, {"pair": "Ni–Ni", "distance_Å": 4.91, "neighbours": 2, "spins": "parallel", "J_meV": 0.02}, {"pair": "Ni–Ni", "distance_Å": 6.35, "neighbours": 2, "spins": "opposed", "J_meV": -2.18}, {"pair": "Co–Co", "distance_Å": 4.91, "neighbours": 2, "spins": "parallel", "J_meV": 0.0}, {"pair": "Co–Co", "distance_Å": 6.35, "neighbours": 2, "spins": "opposed", "J_meV": -1.5}]}, "ground_state": {"method": "r²SCAN+U", "program": "dft", "energy_above_hull_meV_per_atom": 52, "magnetic_order": "antiferromagnetic"}, "notes_on_the_results": {"notes": ["They are fitted to E = −Σ J e·e over pairs of unit vectors, so a positive J favours parallel spins. There are 7 couplings, out to 6.5 Å, which take in those of longer bonds. Of the couplings, 1 is too small to tell from none, and taken as none. The fit misses the energies by 0.00 meV per spin, where those energies span 3.9 meV per spin.", "All of one atom's couplings add up to: Ni +4.40, Co +3.00 meV. In such a sum each counts as positive where it favours this order. In the model, parallel spins lie 3.9 meV per spin above this order, with the structure held.", "Cooled in UppASD, the model ends in a spiral or canted state, under 0.01 meV per spin below this order. That gain is 0.2% of the cooled state's energy. In that state the Ni–Co pairs at 4.93 Å that are opposed in this order have a mean cosine of 0.00, and the Ni–Co pairs at 4.93 Å that are parallel in this order have a mean cosine of 0.00.", "In a classical Monte Carlo (UppASD) it is disordered even at a twenty-fifth of the 17 K of mean field, so no ordering temperature or magnons are given. Its couplings of over a twentieth of the strongest join the spins only into chains.", "With the same couplings, quantum spins that all had one S would have mean-field and Curie–Weiss temperatures (S + 1)/S times as large as these classical ones. But the model's moments differ in size, and if the real spins do too, no such factor holds."]}, "run_times": {"this_property": ["r²SCAN+U single point, 14 runs (52 atoms, spin-polarised): from 22 s (18 k-points) to 46 s (24 k-points) on 16 vCPUs (Intel Xeon), summing to 7.1 min.", "r²SCAN+U single point, 2 runs (26 atoms, 36 k-points, spin-polarised): 76 to 77 s each on 4 vCPUs (Intel Xeon).", "UppASD, classical Heisenberg Monte Carlo temperature scan with the model's ground state (4 spins and 16 couplings per cell, supercells of some thousands of spins): 35 s on 16 vCPUs (AMD EPYC).", "Together these used 2.2 vCPU-hours."]}}